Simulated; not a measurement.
{"formula": "Cu2SiSe3", "space_group": "Cmc2_1", "property": "surface energy and band edges", "of": {"face": "(0 1 0)", "termination": "Cu2SiSe3, with Cu2SiSe3 at 1.11 Å beneath it as cut"}, "method": {"name": "r²SCAN on a slab, with HSE06 for the band edges that are marked so", "program": "dft", "known_error": "In our tests on ten faces, ionisation energies were on average 0.4 eV off in HSE06 and 0.8 in r²SCAN, and up to 1.1 and 1.7 too low (MgO), and seven faces' affinities 0.3 and 0.4 eV off on average, and up to 0.9 and 1.2; the surface energy is untested."}, "notes": ["The cut breaks 5.4 Cu–Se (2.41 Å) and 2.7 Si–Se (2.36 Å) bonds per nm², for the two new faces together.", "The slab is bare and stoichiometric. A learned potential (PET-OMat) chose its cut and starting positions, from which r²SCAN relaxed it, with its middle held. A reconstruction may have been missed.", "The remaining notes are on the crystal's structure and ground state.", "r²SCAN puts Cu's and Ag's filled d levels too high, so such a compound's gap is typically 0.6 to 1.1 eV too narrow, and can close."], "caution": "Some of these results are doubtful; see the notes after them.", "values": {"surface_energy_J_per_m2": 0.29, "ionisation_energy_eV": 5.11, "electron_affinity_eV": 4.21, "ionisation_energy_hse06_eV": 5.69, "electron_affinity_hse06_eV": 3.99, "gap_at_face_eV": 0.91, "tensile_surface_stress_averaged_over_directions_N_per_m": 0.2, "outer_atoms_move_out_from_slab_middle_A": {"Se": 0.1, "Si": -0.96, "Cu": -0.73}}, "structure": {"cell": {"a": 11.557, "b": 6.717, "c": 6.399}, "sites": [["Cu", "8b", 0.1627, 0.1639, 0], ["Si", "4a", 0, 0.3303, 0.4717], ["Se", "4a", 0, 0.3391, 0.8485], ["Se", "8b", 0.1639, 0.1739, 0.3731]], "relaxed_in": "r²SCAN", "starting_structure": "a calculated one from the Open Quantum Materials Database", "slab": {"atoms": 72, "thickness_A": 20.1, "surface_cell": {"a": 6.4, "b": 11.56, "gamma": 90.0}}}, "ground_state": {"method": "r²SCAN", "program": "dft", "energy_above_hull_meV_per_atom": 24, "magnetic_order": "none"}, "notes_on_the_results": {"notes": ["Relaxing moves Si atoms by up to 1.0 Å, so the values are of a face that has rearranged, and may no longer end as it was cut."]}, "run_times": {"this_property": ["The learned potential PET-OMat, first guess at the structure, which DFT may not use (12 atoms): 14 s on 4 vCPUs (AMD EPYC).", "The learned potential PET-OMat, screening and relaxations of candidate slabs, 3 runs (at most 128 atoms): from 37 s (1 face) to 5.9 min (12 faces) on 16 vCPUs (AMD EPYC), summing to 7.2 min.", "r²SCAN relaxation in a fixed cell, 6 runs (cell with vacuum): from 16 s (24 atoms, 16 k-points, 6 steps) to 2.0 min (72 atoms, 8 k-points, 6 steps) on 16 vCPUs, summing to 6.0 min.", "r²SCAN single point, 7 runs: from 13 s (24 atoms, 9 k-points, cell with vacuum) to 31 s (48 atoms, 6 k-points, cell with vacuum) on 4 vCPUs (AMD EPYC), summing to 2.6 min.", "r²SCAN single point, 5 runs (cell with vacuum): from 24 s (24 atoms, 25 k-points) to 71 s (72 atoms, 15 k-points) on 16 vCPUs (Intel Xeon), summing to 4.2 min.", "r²SCAN single point with band energies, 3 runs (cell with vacuum): from 62 s to 1.9 min (both of those: 36 atoms, 25 k-points, bands at 16 k-points) on 16 vCPUs, summing to 4.3 min.", "r²SCAN single point with band energies, 2 runs (12 atoms, bands at 1 k-point): 8 s (64 k-points) and 11 s (105 k-points) on 4 vCPUs (AMD EPYC).", "HSE06 single point with band energies (12 atoms, 64 k-points, bands at 3 k-points): 53 s on 16 vCPUs (AMD EPYC).", "HSE06 single point, 3 runs (cell with vacuum): from 63 s (24 atoms, 9 k-points) to 4.8 min (48 atoms, 6 k-points) on 16 vCPUs (Intel Xeon), summing to 7.4 min.", "Together these used 8.2 vCPU-hours.", "These runs were for 3 cuts of its faces together."]}}